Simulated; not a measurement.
{"formula": "La2CuAu", "space_group": "Pmc2_1", "property": "electric field gradients and quadrupole couplings", "method": {"name": "r²SCAN", "program": "dft", "known_error": "These runs use's own PAW data, which differ from the ground state's."}, "notes": ["The gradients are for atoms at rest. Vzz is the tensor's principal value of largest size. A coupling is the size of eQVzz/h, for the isotope's tabulated quadrupole moment Q (Stone, IAEA, INDC(NDS)-0833, 2021). A site's number counts its element's sites in the structure's order.", "Spin–orbit coupling is left out, which can move the gradients at and beside Au. In our tests it moved some heavy elements' by next to nothing, and Bi's in Bi₂Se₃ by over half."], "caution": "Some of these results are doubtful; see the notes after them.", "structure": {"cell": {"a": 4.749, "b": 5.804, "c": 7.658}, "sites": [["La", "2a", 0, 0.128, 0], ["La", "2b", 0.5, 0.3806, 0.3667], ["Cu", "2a", 0, 0.3726, 0.6447], ["Au", "2b", 0.5, 0.1208, 0.7182]], "relaxed_in": "r²SCAN", "starting_structure": "a calculated one from the Open Quantum Materials Database"}, "values": {"sites": {"La1": {"Vzz_1e21_V_per_m2": 10.9, "asymmetry": 0.08, "isotope": "139La", "quadrupole_coupling_size_MHz": 54.4, "highest_NQR_line_MHz": 11.7}, "La2": {"Vzz_1e21_V_per_m2": 8.99, "asymmetry": 0.52, "isotope": "139La", "quadrupole_coupling_size_MHz": 44.8, "highest_NQR_line_MHz": 9.32}, "Cu": {"Vzz_1e21_V_per_m2": -4.0, "asymmetry": 0.35, "isotope": "63Cu", "quadrupole_coupling_size_MHz": 21.3, "highest_NQR_line_MHz": 10.8}, "Au": {"Vzz_1e21_V_per_m2": -25.3, "asymmetry": 0.44, "Vzz_axis": "along a", "isotope": "197Au", "quadrupole_coupling_size_MHz": 334, "highest_NQR_line_MHz": 173}}}, "ground_state": {"method": "r²SCAN", "program": "dft", "energy_above_hull_meV_per_atom": 12, "magnetic_order": "none"}, "notes_on_the_results": {"notes": ["By Löwdin's projections in the DFT code, Au's d orbitals hold 9.55 electrons, and dxy + dx²−y² − (dxz + dyz)/2 − dz² is −0.01, with z along the axis of Vzz. These counts move charge from anions to cations, so they compare only between sites with like neighbours, and to about 0.03 electron. A positive imbalance makes Vzz more positive, but uneven p orbitals, which aren't counted, often outweigh it.", "The gradient at Au is less sure than the known error says. Those of linear gold(I) were 11 to 38% too small, and those of square-planar gold(III) up to 1.9 mm/s off, most of all where the measured one is near zero.", "At La1, La2 and Cu, a coarser mesh of k-points may change the gradient by up to a quarter, or by 0.04 × 10²¹ V/m² where it is small."]}, "run_times": {"this_property": ["r²SCAN single point with electric field gradients (8 atoms, 1,872 k-points): 40 s on 16 vCPUs (Intel Xeon).", "r²SCAN single point with electric field gradients on a coarser k-mesh as a check (8 atoms, 864 k-points): 2.4 min on 4 vCPUs (Intel Xeon).", "r²SCAN single point (8 atoms, 420 k-points): 62 s on 4 vCPUs (AMD EPYC).", "Together these used 24 vCPU-minutes."]}}